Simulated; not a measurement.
{"formula": "BaPt2S3", "space_group": "P4_12_12", "property": "point defect", "of": {"defect": "Cl on S's site", "site": ["S", "8b", 0.165, 0.256, 0.7461]}, "method": {"name": "r²SCAN supercell at one k-point, searched from several starting structures in PBEsol, corrected for its size, and set against HSE06's band edges", "program": "VASP 6.6.1, with our DFT code for the band edges and the permittivity, and pydefect 0.10.1 for the correction"}, "notes": ["Charges from +1 to −1 were calculated, in a supercell of 48 atoms whose images lie 9.6 Å apart. There, at one mean-value k-point, away from Γ, VASP relaxed twelve defect structures with PBEsol, and then, with r²SCAN, the best at each charge that the defect held. A relaxation stops, often at its first step in the second functional, once it is predicted to gain under 4 meV more in the first or 8 meV in the second, and that gain is counted. One that runs out of steps may have up to 50 meV left. The size correction (after Kumagai and Oba) uses a static permittivity of 13.5 to 17.0 by axis. Of two sites it is on the one that is lowest at a charge of +1, by 1.52 eV in PBEsol. Its other charges were started only there, and on another site its levels may differ.", "Cl₂ is taken as no richer than at 1000 K and 1 bar, and all else is at 0 K.", "Only the nearest neighbours are listed, so longer bonds may be left out.", "The remaining notes are on the crystal's structure and ground state.", "The gap in r²SCAN is typically 20 to 30% too narrow, by our tests."], "caution": "Some of these results are doubtful; see the notes after them.", "values": {"host_band_gap_eV": 2.07, "stable_charges": null, "transition_levels": [{"charges": "+1/0", "above_valence_band_eV": null, "below_conduction_band_eV": null}, {"charges": "0/-1", "above_valence_band_eV": null, "below_conduction_band_eV": null}], "formation_energy_with_fermi_level_at_valence_band_top_eV": {"+1": 0.71, "0": null, "-1": 3.81}, "formation_energy_with_fermi_level_in_mid_gap_eV": null, "growth_for_these_energies": {"favours_the_defect": "most", "chemical_potentials_from_elements_at_0_K_eV": {"Cl": -2.54, "S": -1.09}, "in_equilibrium_with": ["elemental Pt", "solid PtS from the Materials Project", "solid BaCl₂ from the Materials Project"]}, "unpaired_electrons": {"+1": 0, "0": 1, "-1": 0}}, "structure": {"cell": {"a": 6.815, "c": 12.387}, "sites": [["Ba", "4a", 0.1768, 0.1768, 0], ["Pt", "8b", 0.0062, 0.25, 0.3749], ["S", "4a", 0.7444, 0.7444, 0], ["S", "8b", 0.165, 0.256, 0.7461]], "relaxed_in": "r²SCAN", "starting_structure": "a measured one from the Crystallography Open Database"}, "ground_state": {"method": "r²SCAN", "program": "our DFT code", "energy_above_hull_meV_per_atom": 0, "magnetic_order": "none"}, "notes_on_the_results": {"notes": ["Aligned by the mean electrostatic potential, HSE06's valence-band top lies 0.52 eV below r²SCAN's, and its conduction-band bottom 0.34 eV above r²SCAN's, whose gap is 1.21 eV with the supercell's settings. These values leave out spin–orbit coupling, which narrows the ground state's gap by 0.02 eV. Unless it is said below, a deep level stays put while those edges move, so its depth changes by that edge's shift.", "At a charge of +1, it has 2 Pt at 2.42 Å and 2 Ba at 3.26 to 3.42 Å, where S had 2 Pt at 2.34 Å and 2 Ba at 3.19 to 3.36 Å. At a charge of −1, it has 1 Pt at 2.51 Å and 2 Ba at 3.07 to 3.13 Å, where S had 2 Pt at 2.34 Å and 1 Ba at 3.19 Å (of which 1 Pt is now 3.16 Å away), and lies 0.6 Å off the site. At a charge of 0 the defect has the localised electron. 44% of its orbital is on one Pt, with 14% on one S and 6% on one Cl nearby. The Pt's 3 bonds to S, of 2.28 to 2.31 Å, change by between −0.02 and +0.09 Å, and its bond to Cl, of 2.42 Å, lengthens by 0.33 Å.", "The following capture's numbers are only for information, and aren't settled, since the energy of one of its two charges isn't. At a charge of 0 the defect can capture a hole from the valence-band top, which frees 1.50 eV. The atoms then move, by 4.1 amu^½ Å in mass-weighted distance, and give 0.48 eV to phonons, so the emission peaks at 1.02 eV. Of that relaxation, 0.10 eV is the correction for the cell's size, mostly for the ions' polarisation beyond it. The motion and its forces are only those within the cell. By the forces that set off that motion, the phonons' mean energy is 26 meV, and so the Huang–Rhys factor is 19. That makes the band 0.26 eV wide at half its height in the cold, and 0.39 eV at 300 K. The two states' parabolas cross 0.54 eV up, which is the classical barrier to capture without light. Any error in HSE06's gap passes into these energies.", "At a charge of 0 the electron is loosely trapped. In our tests such ones came out up to 1.1 eV deeper than in HSE06, so that charge's energy and levels aren't settled. That charge may be the lowest in mid-gap, so the energy there isn't settled.", "These numbers aren't settled, and are only for information. The charges that came out stable are +1, 0 and −1. With the Fermi level at the valence-band top, the formation energy came out at 2.22 eV at a charge of 0. A localised carrier's energy is from an orbital of the distorted cell without it, and moves with its band edge from r²SCAN to HSE06. Counted from the valence-band top, the runs put the level (+1/0) at 1.50 eV and the level (0/−1) at 1.59 eV. In mid-gap the formation energy came out at 1.75 eV.", "Another form of this crystal is 4 meV per atom lower, so this one may be unstable to a distortion that this supercell can't hold."], "on_the_method": {"known_error": "Twenty donors' levels were 0.15 eV from measured ones on average, but the seven deeper than 0.1 eV were 0.4 off and the worst 1.4; formation energies were 0.5 eV off for Schottky and Frenkel pairs, nearly all in halides, and a like calculation of neutral oxygen vacancies was 0.8 eV off."}}, "run_times": {"this_property": ["Our DFT code, r²SCAN single point (24 atoms, 16 k-points): 16 s on 4 vCPUs (AMD EPYC).", "Our DFT code, HSE06 single point with band energies (24 atoms, 32 k-points, bands at 3 k-points): 3.0 min on 32 vCPUs (AMD EPYC).", "Our DFT code, r²SCAN single point with band energies (24 atoms, 75 k-points, bands at 4 k-points): 16 s on 16 vCPUs (AMD EPYC).", "Our DFT code, r²SCAN DFPT Γ-point phonons, permittivity and Born charges with their ground state (24 atoms, 36 k-points, further k-points of its own for the field's response): 3.7 min on 16 vCPUs (AMD EPYC).", "pydefect, finite-size charge corrections, 14 runs: 3 to 4 s each on 4 vCPUs (AMD EPYC), summing to 43 s.", "Its runs, timed or not, include those on the perfect crystal, and any on an element, but not those behind its hull of competing phases."]}}